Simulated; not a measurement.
{"formula": "Ca2SbAs2", "space_group": "P4/mbm", "property": "relaxed structure and formation energy", "method": {"name": "r²SCAN+rVV10", "program": "dft"}, "notes": ["A learned potential took the relaxation's first steps, and DFT finished it. No distortion of lower symmetry was looked for, except any that an order of spins or orbitals brings, so the crystal may be unstable against one.", "The values with spin–orbit coupling rest on a further run, with no atom moved. All the others leave it out.", "The hull is built from a list of measured and predicted phases of these elements, in the same method. Most of those were relaxed by a learned potential and then loosely by DFT, which in a few left the potential's cell as it was.", "The states at the Fermi level are averaged over about 0.1 eV.", "The formation energy is relative to fcc Ca, rhombohedral Sb and grey As.", "Our list of phases has no other structure of this formula, so none was compared."], "structure": {"cell": {"a": 7.816, "c": 4.018}, "sites": [["Ca", "4g", 0.1491, 0.6491, 0], ["Sb", "2b", 0, 0, 0.5], ["As", "4h", 0.3405, 0.8405, 0.5]], "relaxed_in": "r²SCAN+rVV10", "before_relaxation": {"source": "a calculated one from the Alexandria database", "space_group": "P4/mbm", "cell": {"a": 7.882, "c": 4.07}, "sites": [["Ca", "4g", 0.1512, 0.6512, 0], ["Sb", "2b", 0, 0, 0.5], ["As", "4h", 0.343, 0.843, 0.5]]}}, "values": {"formation_energy_eV_per_atom": -0.93, "energy_above_hull_meV_per_atom": 104, "cohesive_energy_eV_per_atom": 3.6, "band_gap_eV": 0.0, "states_at_fermi_level_per_eV_per_atom": 0.27, "unenhanced_sommerfeld_coefficient_mJ_per_K2_per_mol_of_atoms": 0.65, "density_g_per_cm3": 4.76, "volume_Å3_per_atom": 24.55, "magnetic_order": "none", "formation_energy_with_spin_orbit_eV_per_atom": -0.929, "band_gap_with_spin_orbit_eV": 0.0, "states_at_fermi_level_with_spin_orbit_per_eV_per_atom": 0.28, "dimensions_of_bonding": 3, "is_polar": false, "nearest_neighbours_Å": {"Ca–As": 2.92, "Sb–As": 2.94}, "neighbours": {"Ca": "6 As (2 at 2.92 and 4 at 3.14 Å), 1 Ca at 3.30 Å and 4 Sb at 3.59 Å [CaAs₆ trigonal prism]", "Sb": "4 As at 2.94 Å and 8 Ca at 3.59 Å", "As": "6 Ca (2 at 2.92 and 4 at 3.14 Å) and 2 Sb at 2.94 Å"}, "lowest_mixture_of_other_formulas": [{"formula": "CaAs", "space_group": "P-62m", "share_of_atoms": 0.8, "formation_energy_eV_per_atom": -1.292, "structure_is_from": "the Materials Project"}, {"formula": "Sb", "share_of_atoms": 0.2}], "energy_above_that_mixture_meV_per_atom": 104}, "notes_on_the_results": {"notes": ["Through its 6 As, Ca shares faces with 3 Ca, edges with 6 Ca and 4 Sb, and corners with 8 Ca (Ca–As–Ca 148°) and 4 Sb. Through its 4 As, Sb shares edges with 8 Ca, and corners with 8 Ca and 4 Sb (Sb–As–Sb 140°).", "No moments survive from a start with parallel spins."], "on_the_method": {"known_error": "On compounds with a large volume per atom in our tests, it missed measured formation enthalpies by 0.06 eV per atom and volumes by 1.7% on average. Its competing phases and elements may have used any of our builds. Put on one zero, their energies agreed within 0.13 meV per atom in nine of ten, but about one magnetic run in fifty ended in another state."}}, "run_times": {"relaxation_and_ground_state": ["The learned potential PET-MAD, first guess at the structure, which DFT may not use (10 atoms): 15 s on 4 vCPUs (Intel Xeon).", "r²SCAN+rVV10 single point, 4 runs (10 atoms): from 8 s (160 k-points, light settings) to 17 s (350 k-points) on 4 vCPUs, summing to 47 s.", "r²SCAN+rVV10 relaxation, 2 runs (10 atoms, 4 steps): 7 s (160 k-points) and 9 s (350 k-points) on 16 vCPUs (AMD EPYC).", "r²SCAN+rVV10 single point with band energies (10 atoms, 180 k-points, bands at 109 k-points): 8 s on 16 vCPUs (AMD EPYC).", "r²SCAN+rVV10 single point with density of states (10 atoms, 108 k-points, 864-point k-mesh for the density of states): 9 s on 16 vCPUs (AMD EPYC).", "r²SCAN+rVV10+SOC single point with density of states (10 atoms, 108 k-points, 864-point k-mesh for the density of states): 26 s on 16 vCPUs (AMD EPYC).", "Together these used 20 vCPU-minutes."]}}